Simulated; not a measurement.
{"material": "YRh₅ on c-BN(001)", "family": "contacts to nitride semiconductors", "design": {"semiconductor": "c-BN", "face": "(001)", "contact": "YRh5"}, "name": "YRh₅ on c-BN(001)", "semiconductor": "c-BN", "semiconductor_face": "(001)", "contact": "YRh5", "contact_structure": "relaxed from COD 1523668", "contact_space_group": "P6/mmm", "spin": "none, so any magnetic order is left out", "terminating_element": null, "segregated_element": null, "method": "Periodic cells of alternating semiconductor and contact, each with two interfaces and its own orientation of the contact, which takes the strain. The learned potential PET-MAD chose each cell's endings and arrangement. Our DFT code then relaxed all but the semiconductor's middle in r²SCAN (PAW, 480 eV). A barrier joins r²SCAN's Fermi level to the bulk's HSE06 band edges through the electrostatic potential in that middle, with spin–orbit coupling in the valence edge. It and the interface energy are means of the cell's two interfaces. The interface energy is against the bulk semiconductor and the strained contact, whose strain energy is the learned potential's, at the chemical potentials given, which are in the middle of any range that is left free, and against the pure element for any added atoms. That with no reservoir has each cell at the potentials that favour it least, of those that the two crystals allow. A relaxation has settled once its forces are under 0.12 eV/Å and the next step promises under 0.03 eV, or once they are under 0.35 eV/Å and two steps have gained under 0.03 eV.", "check_against_measurements": {"summary": "This method failed its comparison with measurements on such contacts. Against published electron barriers of 13 contacts on GaN and AlN, it was 1.16 eV off (root mean square), though studies of n-type and p-type layers differ by more than that among themselves. Within one study, the difference between two contacts was 1.00 eV off, which is worse than the 0.42 eV of predicting none. AlGaN₂, BN, most compounds and interface energies are unchecked. That comparison came before the search was made to favour stoichiometric faces, and a rerun of most of its cases was still worse than predicting none. The calculated gaps of GaN and AlN are 3.15 and 5.61 eV, against a measured 3.43 (Liu et al., MRS Proceedings) and 6.02 (Physical Review B 82, 075208, 2010). So these values are this method's, and aren't known to be a real contact's.", "properties": {}}, "notes": ["with one cell, the barrier is that of the arrangement found, and another search could give a different one", "every interface is clean and at 0 K; the search lets the outer 3 to 4 Å of each crystal mix, which for a reactive metal can take up most or all of the contact, as that may be only 11 Å thick", "the search is short and can miss the lowest arrangement, and the barriers have no image lowering or band bending", "the k-mesh is shifted to leave out the zone's centre, so states at a band's very edge aren't sampled; a negative barrier means that the Fermi level lies in the band, and its size is rough", "VASP supplied the band edges' small steps from the k-mesh to the true extrema, and the spin–orbit shift", "in choosing the cells, any more or less N than a stoichiometric face has was priced at whichever end of the semiconductor's range of chemical potentials favours it least"], "electron_barrier_eV": 3.9, "hole_barrier_eV": 1.88, "hse06_band_gap_eV": 5.78, "interface_energy_J_per_m2": 2.83, "interface_energy_with_no_reservoir_J_per_m2": 3.54, "values_are": "means over the cells", "cells_without_a_result": 0, "barrier_standard_error_eV": 0.27, "barrier_standard_error_is": "from the 0.27 eV by which such a contact's cells usually scatter", "chemical_potentials_against_the_elements_eV": {"B": -1.32, "N": -1.32, "Y": -0.98, "Rh": -0.2}, "cells": [{"contact_face": "(20-21)", "contact_strains_percent": [5.6, -1.4], "area_angstrom2": 52.2, "formula": "B82N80Rh30Y8", "electron_barrier_eV": 3.9, "hole_barrier_eV": 1.88, "interface_energy_J_per_m2": 2.83, "rough_electron_barriers_at_the_semiconductors_upper_and_lower_faces_from_the_field_in_its_middle_eV": [4.04, 3.76], "k_mesh": [6, 4, 1], "largest_force_eV_per_angstrom": 0.254, "relaxation_settled": true, "thickest_mixed_layer_angstrom": 0.0, "contact_atoms": 38, "contact_atoms_over_3.6_angstrom_from_the_semiconductors": 22, "structure_from_the_learned_potential": {"lattice_angstrom": [[-5.11, 0.0, 0.0], [-2.555, -10.22, 0.0], [-0.284, 4.357, 30.96]], "species": ["Rh", "Rh", "Rh", "Rh", "Rh", "Y", "Rh", "Rh", "Rh", "Rh", "Y", "Y", "Rh", "B", "B", "B", "B", "B", "N", "N", "N", "N", "N", "N", "N", "N", "B", "B", "B", "B", "B", "B", "B", "B", "N", "N", "N", "N", "N", "N", "N", "N", "B", "B", "B", "B", "B", "B", "B", "B", "N", "N", "N", "N", "N", "N", "N", "N", "B", "B", "B", "B", "B", "B", "B", "B", "N", "N", "N", "N", "N", "N", "N", "N", "B", "B", "B", "B", "B", "B", "B", "B", "N", "N", "N", "N", "N", "N", "N", "N", "B", "B", "B", "B", "B", "B", "B", "B", "N", "N", "N", "N", "N", "N", "N", "N", "B", "B", "B", "B", "B", "B", "B", "B", "N", "N", "N", "N", "N", "N", "N", "N", "B", "B", "B", "B", "B", "B", "B", "B", "N", "N", "N", "N", "N", "N", "N", "N", "B", "B", "B", "B", "B", "B", "B", "B", "N", "N", "N", "N", "N", "N", "N", "N", "B", "B", "B", "B", "B", "B", "B", "B", "N", "N", "N", "N", "N", "N", "N", "N", "B", "B", "B", "B", "B", "Y", "Rh", "Rh", "Rh", "Rh", "Rh", "Y", "Rh", "Rh", "Rh", "Rh", "Rh", "Y", "Rh", "Rh", "Rh", "Rh", "Rh", "Y", "Rh", "Rh", "Rh", "Rh", "Rh", "Y"], "cartesian_positions_angstrom": [[-3.974, -0.309, -12.887], [-5.059, -2.797, -12.805], [-6.498, -7.745, -12.554], [-1.392, -5.114, -12.6], [-2.554, -2.673, -12.619], [-4.0, -8.79, -11.934], [-1.057, -1.067, -11.03], [-3.8, -4.231, -10.942], [-5.154, -6.446, -10.667], [-2.597, -6.461, -10.657], [-3.691, -1.344, -10.043], [-1.232, -3.784, -10.017], [-6.787, -8.8, -9.725], [-3.842, -6.424, -8.969], [-1.207, -1.22, -8.954], [-6.399, -6.381, -8.926], [-3.814, -3.935, -8.908], [-3.495, -8.928, -8.849], [-3.85, -0.01, -8.143], [-3.833, -10.181, -8.141], [-3.82, -2.698, -8.124], [-1.265, -2.437, -8.116], [-3.847, -7.684, -8.101], [-6.412, -7.602, -8.082], [-3.84, -5.181, -8.083], [-1.282, -5.158, -8.081], [-5.164, -10.195, -7.267], [-2.544, -2.555, -7.244], [-5.098, -2.562, -7.243], [-5.036, -0.006, -7.22], [-5.138, -7.689, -7.204], [-5.145, -5.127, -7.186], [-2.522, -5.121, -7.188], [-2.53, -7.65, -7.156], [-2.575, -1.275, -6.331], [-5.086, -1.279, -6.318], [-5.118, -3.84, -6.312], [-5.116, -8.946, -6.307], [-2.542, -3.835, -6.313], [-2.551, -8.944, -6.297], [-5.112, -6.406, -6.289], [-2.559, -6.389, -6.27], [-1.28, -1.272, -5.438], [-3.829, -3.835, -5.419], [-3.825, -1.279, -5.412], [-3.833, -8.954, -5.406], [-1.274, -3.827, -5.411], [-6.385, -8.948, -5.4], [-6.381, -6.398, -5.383], [-3.837, -6.39, -5.387], [-3.827, -2.563, -4.517], [-1.278, -0.01, -4.52], [-1.278, -2.543, -4.522], [-3.834, -5.107, -4.506], [-3.827, -0.003, -4.507], [-6.387, -7.679, -4.496], [-1.274, -5.109, -4.507], [-3.833, -7.676, -4.507], [-5.104, -10.227, -3.61], [-5.104, -7.666, -3.603], [-5.108, -5.104, -3.606], [-2.555, -10.225, -3.613], [-2.558, -7.668, -3.604], [-2.553, -5.106, -3.608], [-2.551, -2.55, -3.615], [-5.107, -2.55, -3.617], [-5.11, -8.942, -2.71], [-5.11, -6.387, -2.71], [-5.11, -3.832, -2.71], [-2.555, -8.942, -2.71], [-2.555, -6.387, -2.71], [-2.555, -3.832, -2.71], [-2.555, -1.278, -2.71], [-5.11, -1.278, -2.71], [-1.278, -1.278, -1.807], [-3.832, -8.942, -1.807], [-3.832, -6.387, -1.807], [-3.832, -1.278, -1.807], [-6.387, -8.942, -1.807], [-6.387, -6.387, -1.807], [-1.278, -3.832, -1.807], [-3.832, -3.832, -1.807], [-1.278, 0.0, -0.903], [-3.832, -7.665, -0.903], [-3.832, -5.11, -0.903], [-3.832, 0.0, -0.903], [-6.387, -7.665, -0.903], [-6.387, -5.11, -0.903], [-1.278, -2.555, -0.903], [-3.832, -2.555, -0.903], [-5.11, -2.555, 0.0], [0.0, 0.0, 0.0], [-2.555, -7.665, 0.0], [-2.555, -2.555, 0.0], [-2.555, 0.0, 0.0], [-5.11, -7.665, 0.0], [-5.11, -5.11, 0.0], [-2.555, -5.11, 0.0], [-5.11, -1.278, 0.903], [-2.555, -8.942, 0.903], [-2.555, -6.387, 0.903], [-2.555, -1.278, 0.903], [-5.11, -8.942, 0.903], [-5.11, -6.387, 0.903], [-5.11, -3.832, 0.903], [-2.555, -3.832, 0.903], [-3.832, -3.832, 1.807], [-3.832, -1.278, 1.807], [-6.387, -8.942, 1.807], [-1.278, -3.832, 1.807], [-1.278, -1.278, 1.807], [-3.832, -8.942, 1.807], [-3.832, -6.387, 1.807], [-6.387, -6.387, 1.807], [-3.832, -2.555, 2.71], [-3.832, 0.0, 2.71], [-6.387, -7.665, 2.71], [-1.278, -2.555, 2.71], [-1.278, 0.0, 2.71], [-3.832, -7.665, 2.71], [-3.832, -5.11, 2.71], [-6.387, -5.11, 2.71], [-2.551, -5.108, 3.604], [-2.551, -2.553, 3.613], [-2.551, 0.006, 3.61], [-5.113, -5.114, 3.609], [-5.11, -2.56, 3.612], [-0.001, -0.0, 3.612], [-2.552, -7.664, 3.608], [-5.113, -7.661, 3.612], [-5.113, -8.942, 4.505], [-5.114, -6.383, 4.508], [-2.56, -6.382, 4.51], [-5.111, -3.834, 4.513], [-2.551, -1.275, 4.51], [-2.553, -3.835, 4.514], [-2.561, -8.943, 4.509], [-5.11, -1.284, 4.513], [-6.386, -6.38, 5.406], [-6.385, -8.947, 5.404], [-3.843, -6.382, 5.413], [-3.844, -8.934, 5.413], [-1.275, -3.843, 5.418], [-1.278, -1.269, 5.415], [-3.831, -3.844, 5.418], [-3.825, -1.274, 5.416], [-6.402, -7.665, 6.271], [-3.85, -7.655, 6.303], [-1.272, -5.104, 6.307], [-1.271, -2.551, 6.306], [-3.844, -10.211, 6.322], [-3.826, -0.01, 6.317], [-3.828, -5.112, 6.322], [-3.828, -2.564, 6.321], [-2.56, -7.664, 7.196], [-5.106, -2.583, 7.206], [-5.142, -7.66, 7.203], [-2.566, -10.189, 7.217], [-2.54, -2.59, 7.209], [-2.568, -5.133, 7.247], [-5.099, -10.172, 7.254], [-5.085, -5.124, 7.261], [-2.512, -6.406, 8.085], [-2.524, -8.934, 8.083], [-5.107, -1.291, 8.101], [-5.182, -6.395, 8.095], [-5.165, -8.915, 8.104], [-2.49, -3.833, 8.11], [-5.136, -3.826, 8.135], [-2.527, -1.262, 8.192], [-6.408, -8.884, 8.889], [-6.409, -6.416, 8.944], [-1.268, -3.846, 8.965], [-3.845, -1.441, 8.994], [-1.227, -1.422, 8.993], [-3.875, -7.497, 9.592], [-3.764, -3.463, 9.71], [-4.63, -0.141, 10.479], [-1.032, -2.61, 10.65], [-1.613, -5.19, 10.688], [-6.454, -7.877, 10.713], [-2.013, -0.116, 11.73], [-4.442, -4.435, 12.106], [-4.088, -1.937, 12.214], [-3.106, -6.718, 12.393], [-5.719, -6.551, 12.785], [-6.925, -8.98, 13.045], [-1.829, -3.823, 13.53], [-4.356, -8.488, 13.85], [-3.068, -0.675, 14.364], [-0.5, -0.758, 14.145], [-4.112, -5.771, 14.579], [-4.382, -3.046, 14.542], [-6.791, -7.52, 15.513], [-1.609, -2.107, 16.085], [-3.054, -4.285, 16.402], [-5.641, -4.571, 16.295], [-4.205, -9.542, 16.173], [-4.184, -6.656, 17.067], [-4.199, -1.172, 17.012]]}, "structure_relaxed_in_r2scan": {"lattice_angstrom": [[-5.11, 0.0, 0.0], [-2.555, -10.22, 0.0], [-0.344, 4.366, 30.951]], "species": ["Rh", "Rh", "Rh", "Rh", "Rh", "Y", "Rh", "Rh", "Rh", "Rh", "Y", "Y", "Rh", "B", "B", "B", "B", "B", "N", "N", "N", "N", "N", "N", "N", "N", "B", "B", "B", "B", "B", "B", "B", "B", "N", "N", "N", "N", "N", "N", "N", "N", "B", "B", "B", "B", "B", "B", "B", "B", "N", "N", "N", "N", "N", "N", "N", "N", "B", "B", "B", "B", "B", "B", "B", "B", "N", "N", "N", "N", "N", "N", "N", "N", "B", "B", "B", "B", "B", "B", "B", "B", "N", "N", "N", "N", "N", "N", "N", "N", "B", "B", "B", "B", "B", "B", "B", "B", "N", "N", "N", "N", "N", "N", "N", "N", "B", "B", "B", "B", "B", "B", "B", "B", "N", "N", "N", "N", "N", "N", "N", "N", "B", "B", "B", "B", "B", "B", "B", "B", "N", "N", "N", "N", "N", "N", "N", "N", "B", "B", "B", "B", "B", "B", "B", "B", "N", "N", "N", "N", "N", "N", "N", "N", "B", "B", "B", "B", "B", "B", "B", "B", "N", "N", "N", "N", "N", "N", "N", "N", "B", "B", "B", "B", "B", "Y", "Rh", "Rh", "Rh", "Rh", "Rh", "Y", "Rh", "Rh", "Rh", "Rh", "Rh", "Y", "Rh", "Rh", "Rh", "Rh", "Rh", "Y", "Rh", "Rh", "Rh", "Rh", "Rh", "Y"], "cartesian_positions_angstrom": [[-3.901, -0.249, -12.788], [-5.032, -2.723, -12.81], [-6.453, -7.703, -12.536], [-1.276, -5.066, -12.599], [-2.538, -2.694, -12.704], [-3.923, -8.785, -11.896], [-1.141, -1.071, -11.066], [-3.851, -4.184, -10.964], [-5.139, -6.448, -10.667], [-2.589, -6.408, -10.691], [-3.728, -1.298, -10.036], [-1.268, -3.781, -10.017], [-6.753, -8.764, -9.719], [-3.838, -6.418, -8.974], [-1.218, -1.199, -8.971], [-6.39, -6.379, -8.93], [-3.829, -3.928, -8.925], [-3.489, -8.918, -8.866], [-3.846, 0.002, -8.156], [-3.826, -10.166, -8.141], [-3.837, -2.696, -8.152], [-1.28, -2.417, -8.146], [-3.833, -7.671, -8.108], [-6.405, -7.595, -8.086], [-3.838, -5.17, -8.098], [-1.283, -5.148, -8.1], [-5.16, -10.191, -7.27], [-2.556, -2.548, -7.256], [-5.114, -2.555, -7.253], [-5.041, -0.001, -7.232], [-5.122, -7.684, -7.207], [-5.147, -5.12, -7.199], [-2.526, -5.112, -7.198], [-2.534, -7.644, -7.164], [-2.572, -1.27, -6.345], [-5.096, -1.277, -6.332], [-5.126, -3.831, -6.325], [-5.112, -8.941, -6.321], [-2.544, -3.826, -6.323], [-2.544, -8.934, -6.314], [-5.114, -6.398, -6.301], [-2.559, -6.382, -6.28], [-1.281, -1.272, -5.436], [-3.834, -3.826, -5.423], [-3.831, -1.273, -5.429], [-3.829, -8.947, -5.42], [-1.28, -3.828, -5.416], [-6.383, -8.944, -5.409], [-6.384, -6.392, -5.39], [-3.839, -6.39, -5.397], [-3.83, -2.549, -4.524], [-1.276, 0.001, -4.52], [-1.279, -2.549, -4.523], [-3.834, -5.106, -4.512], [-3.829, -0.0, -4.515], [-6.386, -7.671, -4.503], [-1.277, -5.106, -4.51], [-3.834, -7.67, -4.508], [-5.109, -10.224, -3.613], [-5.109, -7.668, -3.606], [-5.112, -5.105, -3.609], [-2.552, -10.223, -3.613], [-2.556, -7.669, -3.607], [-2.553, -5.106, -3.609], [-2.555, -2.553, -3.615], [-5.11, -2.552, -3.616], [-5.11, -8.942, -2.71], [-5.11, -6.387, -2.71], [-5.11, -3.832, -2.71], [-2.555, -8.942, -2.71], [-2.555, -6.387, -2.71], [-2.555, -3.832, -2.71], [-2.555, -1.278, -2.71], [-5.11, -1.278, -2.71], [-1.278, -1.278, -1.807], [-3.832, -8.942, -1.807], [-3.832, -6.387, -1.807], [-3.832, -1.278, -1.807], [-6.387, -8.942, -1.807], [-6.387, -6.387, -1.807], [-1.278, -3.832, -1.807], [-3.832, -3.832, -1.807], [-1.278, 0.0, -0.903], [-3.832, -7.665, -0.903], [-3.832, -5.11, -0.903], [-3.832, 0.0, -0.903], [-6.387, -7.665, -0.903], [-6.387, -5.11, -0.903], [-1.278, -2.555, -0.903], [-3.832, -2.555, -0.903], [-5.11, -2.555, 0.0], [0.0, 0.0, 0.0], [-2.555, -7.665, 0.0], [-2.555, -2.555, 0.0], [-2.555, 0.0, 0.0], [-5.11, -7.665, 0.0], [-5.11, -5.11, 0.0], [-2.555, -5.11, 0.0], [-5.11, -1.278, 0.903], [-2.555, -8.942, 0.903], [-2.555, -6.387, 0.903], [-2.555, -1.278, 0.903], [-5.11, -8.942, 0.903], [-5.11, -6.387, 0.903], [-5.11, -3.832, 0.903], [-2.555, -3.832, 0.903], [-3.832, -3.832, 1.807], [-3.832, -1.278, 1.807], [-6.387, -8.942, 1.807], [-1.278, -3.832, 1.807], [-1.278, -1.278, 1.807], [-3.832, -8.942, 1.807], [-3.832, -6.387, 1.807], [-6.387, -6.387, 1.807], [-3.832, -2.555, 2.71], [-3.832, 0.0, 2.71], [-6.387, -7.665, 2.71], [-1.278, -2.555, 2.71], [-1.278, 0.0, 2.71], [-3.832, -7.665, 2.71], [-3.832, -5.11, 2.71], [-6.387, -5.11, 2.71], [-2.557, -5.113, 3.61], [-2.555, -2.558, 3.613], [-2.554, -0.003, 3.609], [-5.108, -5.114, 3.611], [-5.109, -2.556, 3.614], [-0.0, 0.002, 3.611], [-2.555, -7.668, 3.613], [-5.11, -7.667, 3.611], [-5.111, -8.949, 4.511], [-5.109, -6.387, 4.511], [-2.556, -6.385, 4.51], [-5.108, -3.835, 4.516], [-2.548, -1.279, 4.516], [-2.554, -3.837, 4.514], [-2.554, -8.948, 4.513], [-5.108, -1.277, 4.517], [-6.39, -6.388, 5.409], [-6.388, -8.943, 5.411], [-3.833, -6.385, 5.417], [-3.834, -8.941, 5.414], [-1.278, -3.847, 5.415], [-1.273, -1.267, 5.418], [-3.828, -3.846, 5.421], [-3.825, -1.275, 5.417], [-6.397, -7.668, 6.288], [-3.838, -7.664, 6.309], [-1.279, -5.108, 6.313], [-1.275, -2.553, 6.308], [-3.836, -10.212, 6.329], [-3.829, -0.01, 6.321], [-3.836, -5.115, 6.332], [-3.826, -2.561, 6.329], [-2.558, -7.655, 7.204], [-5.109, -2.592, 7.201], [-5.132, -7.656, 7.199], [-2.562, -10.186, 7.223], [-2.542, -2.577, 7.208], [-2.572, -5.132, 7.244], [-5.097, -10.17, 7.251], [-5.098, -5.134, 7.257], [-2.521, -6.394, 8.099], [-2.515, -8.945, 8.115], [-5.116, -1.295, 8.098], [-5.181, -6.387, 8.105], [-5.145, -8.916, 8.109], [-2.49, -3.823, 8.104], [-5.144, -3.837, 8.141], [-2.529, -1.262, 8.187], [-6.378, -8.836, 8.871], [-6.413, -6.44, 8.934], [-1.282, -3.846, 8.957], [-3.846, -1.45, 8.976], [-1.235, -1.435, 8.972], [-3.891, -7.495, 9.579], [-3.773, -3.476, 9.701], [-4.58, -0.15, 10.438], [-1.022, -2.588, 10.635], [-1.622, -5.184, 10.688], [-6.503, -7.882, 10.723], [-1.961, -0.1, 11.734], [-4.341, -4.415, 12.021], [-4.075, -1.91, 12.192], [-2.965, -6.656, 12.513], [-5.522, -6.59, 12.645], [-6.854, -8.936, 13.134], [-1.744, -3.921, 13.568], [-4.267, -8.492, 13.868], [-2.991, -0.723, 14.298], [-0.428, -0.776, 14.156], [-4.181, -5.742, 14.596], [-4.286, -3.054, 14.542], [-6.755, -7.362, 15.496], [-1.614, -2.094, 16.08], [-2.982, -4.326, 16.41], [-5.569, -4.469, 16.378], [-4.181, -9.512, 16.156], [-4.167, -6.66, 17.015], [-4.178, -1.086, 16.929]]}}], "notes_on_the_results": {"notes": ["the search could add or remove atoms at the chemical potentials given, as if from a reservoir, and the interface energy includes what that gained; had the two crystals been their only source, with pure elements left over, the same cells would give 3.54 J/m², or less if those elements reacted in turn"]}, "run_times": ["structure search with the learned potential PET-MAD (200 atoms): 1,452 s on 16 vCPUs (AMD EPYC).", "r²SCAN relaxation in our DFT code (200 atoms): 725 s on 16 vCPUs (AMD EPYC).", "r²SCAN single point in our DFT code (200 atoms): 831 s on 16 vCPUs (AMD EPYC)."]}